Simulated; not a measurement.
{"fragment": "SiH3Cl", "formula": "SiH3Cl", "face": "Mo₅Si₃(110)", "about": "Part of a network of reactions for the thermal atomic layer deposition of Mo5Si3 on itself. The slab was cut from the crystal at rev-vdW-DF2's lattice (a = 9.661, c = 4.905 Å), and is 6.8 Å thick, with its lowest 39% of atoms held and Si outermost. In rev-vdW-DF2 it had the lowest surface energy of 18 endings of 3 low-index faces that aren't polar, each in its smallest cell, at chemical potentials midway between those of the film's equilibria with its two neighbouring solids. In rev-vdW-DF2's tests of this slab with Cl, CO and an adatom, a finer k-mesh than the energies' moved an energy of adsorption by up to 0.01 eV (0.7%), a wider cell (where the site was the same) by 0.010 eV (0.5%), and more held layers by 0.11 eV (5.8%), where the percentages are of those energies' mean size.", "method": "Plane-wave PAW DFT. rev-vdW-DF2 made the structures and vibrations, from starts that learned potentials proposed, and r²SCAN+rVV10, optB88-vdW and RPBE are single points on those structures. optB88-vdW is close kin to rev-vdW-DF2, so their agreement shows little, and RPBE has no dispersion, so it binds large fragments too weakly. A star marks what is adsorbed. Each fragment is alone in its cell on a clean face, where a film that grows is crowded and rough. Energies are electronic, with no zero-point energy unless they say so. The slab is Mo30Si24, with its lowest 21 atoms held, in a cell of 1.01 nm² by 22.5 Å, with a dipole correction. Its k-mesh is 2×2 shifted for structures and 3×3 for energies, which are extrapolated from a Gaussian smearing of 0.2 eV. Each energy had a search for lower electronic states. rev-vdW-DF2's also tested for a magnet, and the other methods have spin only where it found one. Free molecules and solids were relaxed in rev-vdW-DF2 too, in cells and meshes of their own, and each method has one cutoff for them and the slab. Atoms count as bonded within 1.22 times the sum of their covalent radii plus 0.1 Å, and hollows of different stacking aren't told apart. Wavenumbers are with the slab held still, so by the reduced mass the stretch of a bond to one of its atoms is too low, by up to about half where that atom is much the lighter.", "search": "The learned potential PET-MAD relaxed 40 starts, which were made by bringing the free molecule down onto the face, and as that could put its centre on the slab, 24 more that were docked. It then tried 16 changes to the lowest. Another learned potential relaxed 96 more starts. DFT relaxed 2 of the proposed structures.", "known_errors": ["Against 9 binding energies of H, O and small molecules on Ru, Rh and Ir, derived from measurements, the mean absolute error was 0.33 eV (29% of the mean size) in rev-vdW-DF2, 0.49 (43%) in r²SCAN+rVV10, 0.33 (29%) in optB88-vdW and 0.29 (25%) in RPBE. In rev-vdW-DF2, all of them were too strong. RPBE's error is mostly that of NH₃ and two alkanes, which it binds too weakly or not at all. In rev-vdW-DF2, 7 differences between them of over 0.2 eV (0.61 on average) were 25% off, and 100% had the right sign. So rev-vdW-DF2 missed our pass mark (0.2 eV and 25%, with differences under 50% off and 85% right in sign). Trends between faces are barely tested. No measured case had a halogen, a precursor or a large ligand, or was on Mo or a compound.", "A random 75 early fragments were searched again, about three times as hard and from another seed. In rev-vdW-DF2 that found a state over 0.1 eV lower (3% of a mean formation energy) in 6 of them, by at most 0.8 eV. The larger ones among them had had about 50 to 65 starts on PET-MAD, where later ones have 112."], "first_starts_that_became_something_else_on_PET-MAD": {"SiH2Cl* + H*": 11}, "adsorption_energy_eV": {"reaction": "SiH3Cl(g) → SiH3Cl*", "rev-vdW-DF2": -1.3, "r²SCAN+rVV10": -1.43, "optB88-vdW": -1.19, "RPBE": -0.55, "range": "0.88 eV, 79% of their mean size (0.24 eV without RPBE)", "signs": "agree"}, "formation_energy_eV": {"reaction": "SiH4(g) + HCl(g) → SiH3Cl* + H2(g)", "rev-vdW-DF2": -2.06, "r²SCAN+rVV10": -2.22, "optB88-vdW": -1.98, "RPBE": -1.23, "range": "0.99 eV, 53% of their mean size (0.24 eV without RPBE)", "signs": "agree"}, "desorption": {"about": "Whole, by detailed balance with an ideal gas, assuming that every collision sticks with no barrier, on 15 sites a nm². It may react sooner. The adsorbate's atoms vibrate harmonically on a rigid slab, with imaginary modes and those under 50 cm⁻¹ raised to that, which understates the entropy of what is loosely bound.", "°C": [200, 300, 400], "rev-vdW-DF2_zero_point_change_on_adsorbing_eV": -0.01, "free_energy_of_adsorption_at_10_Pa_eV": {"rev-vdW-DF2": [-0.11, 0.14, 0.38], "r²SCAN+rVV10": [-0.24, 0.01, 0.25], "optB88-vdW": [0.01, 0.25, 0.5], "RPBE": [0.64, 0.89, 1.14]}, "log10_rate_constant_per_s": {"rev-vdW-DF2": [2.8, 5.2, 6.8], "r²SCAN+rVV10": [1.5, 4.0, 5.8], "optB88-vdW": [4.1, 6.2, 7.6], "RPBE": [10.9, 11.8, 12.4], "range": [9.4, 7.8, 6.6], "range_without_RPBE": [2.6, 2.2, 1.8]}}, "in_rev-vdW-DF2": {"bonded": "Si to 2 Mo; H to 1 Mo (×2)", "bonds_to_the_slab_Å": {"Si1–Mo(s)": [2.52, 2.57], "H2–Mo(s)": [1.78], "H3–Mo(s)": [1.8]}, "own_bonds_Å": {"Si1–H2": 1.74, "Si1–H3": 1.68, "Si1–H4": 1.49, "Si1–Cl5": 2.1}, "bader_charge_e": -0.4, "bader_charges_e": {"Si1": 1.93, "H2": -0.44, "H3": -0.51, "H4": -0.63, "Cl5": -0.75}, "work_function_eV": {"clean": 4.92, "with_it": 5.0}, "d_band_centre_of_the_bonded_atoms_when_clean_eV": -0.32, "largest_move_of_a_slab_atom_Å": 0.22, "wavenumbers_cm-1": "43 52 135 169 283 451 470 504 661 772 919 1170 1570 1629 2142", "poses_and_their_eV_above_it_on_the_structures_mesh": [["Si to 2 Mo; H to 1 Mo (×2)", 0.0], ["Si to 1 Mo and 1 Si; H to 1 Mo; Cl to 1 Mo", 0.48]], "structure_Å": "Si1 0.00 0.00 1.30; H2 -0.60 -1.57 0.88; H3 0.74 1.46 0.92; H4 -0.99 0.61 2.24; Cl5 1.41 -0.89 2.58; Mo(s) 1.00 1.06 -0.81; Mo(s) -0.87 -1.06 -0.81"}, "run_times": ["a search for a fragment's poses with the learned potential PET-MAD (59 atoms): 254 s on 16 vCPUs (AMD EPYC).", "relaxations with a learned potential, and not DFT (59 atoms): 7 s on one shared H100.", "rev-vdW-DF2 relaxation of a slab, 3 runs (54 to 59 atoms): 20 to 98 s each on 16 vCPUs (AMD EPYC, Intel Xeon).", "rev-vdW-DF2 single point on a slab, with a search for lower electronic states, 3 runs (54 to 59 atoms): 14 to 263 s each on 16 vCPUs (AMD EPYC, Intel Xeon).", "r²SCAN+rVV10 single point on a slab, with a search for lower electronic states, 2 runs (54 to 59 atoms): 105 to 188 s each on 16 vCPUs (Intel Xeon).", "optB88-vdW single point on a slab, with a search for lower electronic states, 2 runs (54 to 59 atoms): 19 to 41 s each on 16 vCPUs (AMD EPYC, Intel Xeon).", "RPBE single point on a slab, with a search for lower electronic states, 2 runs (54 to 59 atoms): 16 to 157 s each on 16 vCPUs (AMD EPYC, Intel Xeon).", "rev-vdW-DF2 force constants of an adsorbate by finite differences in the DFT code (59 atoms): 190 s on 16 vCPUs (AMD EPYC)."]}